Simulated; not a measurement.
{"formula": "Ba3PuTi2O9", "space_group": "P-3m1", "property": "relaxed structure and formation energy", "method": {"name": "r²SCAN+U (U = 1 eV on Pu and 1.4 eV on Ti)", "program": "dft", "known_error": "On 18 oxides and halides of Np and Pu in our tests, each left out of the fit of its elements' energies, it missed measured formation enthalpies by 0.04 eV per atom on average, but, partly against estimated enthalpies, it put some halides 0.05 to 0.27 too low."}, "notes": ["A learned potential took the relaxation's first steps, and DFT finished it. No distortion of lower symmetry was looked for, except any that an order of spins or orbitals brings, so the crystal may be unstable against one.", "The values with spin–orbit coupling rest on a further run, with no atom moved and the spins started along c. All the others leave it out.", "The hull is built from a list of measured and predicted phases of these elements, in the same method. Most of those were relaxed by a learned potential and then loosely by DFT, which in a few left the potential's cell as it was.", "The energies of the metals with a U, and of O₂, F₂ and Cl₂, each have a shift that is fitted to measured formation enthalpies.", "The density takes Pu's mass number as 244.", "A label such as Ba1 counts that element's sites, in the structure's order.", "The formation energy is relative to bcc Ba, Pu's fitted energy, Ti's fitted energy and O₂'s fitted energy.", "Our list of phases has no other structure of this formula, so none was compared.", "The moments on plutonium are the spins alone, without the orbital moment, which opposes the spin and is usually as large or larger. The real moments on plutonium, and their order, may be quite different, or they may vanish.", "Plutonium has no stable isotope, so this crystal is radioactive.", "Its gap is called direct or indirect in the zone of the magnetic cell, which is twice as large as the crystal's primitive cell and folds its bands.", "The formation energy isn't corrected for spin–orbit coupling.", "In our tests on NpO₂ and PuO₂, the gap in r²SCAN+U was 0.9 to 1.4 eV too narrow (against the measured gaps in McCleskey et al., J. Appl. Phys. 113, 013515, 2013).", "r²SCAN+U can choose the wrong magnetic order, or give one to a crystal that really has none."], "caution": "Some of these results are doubtful; see the notes after them.", "values": {"formation_energy_eV_per_atom": -3.386, "energy_above_hull_meV_per_atom": 16, "band_gap_eV": 1.89, "gap_is_direct": false, "least_direct_gap_eV": 2.0, "density_g_per_cm3": 7.03, "volume_Å3_per_atom": 14.11, "magnetic_order": "antiferromagnetic", "kind_of_order_is_decided_in_this_method": false, "net_moment_μB_per_formula_unit": 0.0, "band_gap_with_spin_orbit_eV": 1.91, "dimensions_of_bonding": 3, "is_polar": false, "nearest_neighbours_Å": {"Ti–O": 1.96, "Pu–O": 2.21, "Ba–O": 2.84}, "neighbours": {"Ba1": "12 O (6 at 2.89 and 6 at 2.91 Å) [BaO₁₂ cuboctahedron]", "Ba2": "12 O (3 at 2.84, 6 at 2.91 and 3 at 3.08 Å) [BaO₁₂ cuboctahedron]", "Pu": "6 O at 2.21 Å [PuO₆ octahedron]", "Ti": "6 O (3 at 1.96 and 3 at 2.03 Å) [TiO₆ octahedron]", "O1": "2 Ti at 2.03 Å (180° apart) and 4 Ba (2 at 2.84 and 2 at 2.91 Å)", "O2": "1 Ti at 1.96 Å, 1 Pu at 2.21 Å and 4 Ba (1 at 2.89, 2 at 2.91 and 1 at 3.08 Å)"}, "shortest_distances_of_other_pairs_Å": {"Ba–Ti": 3.44, "Ba–Pu": 3.61}, "lowest_mixture_of_other_formulas": [{"formula": "BaTiO3", "space_group": "R3m", "share_of_atoms": 0.667, "formation_energy_eV_per_atom": -3.412, "structure_is_from": "the Materials Project"}, {"formula": "BaPuO3", "space_group": "Pnma", "share_of_atoms": 0.333, "formation_energy_eV_per_atom": -3.381, "structure_is_from": "the Materials Project"}], "energy_above_that_mixture_meV_per_atom": 16}, "structure": {"cell": {"a": 5.819, "c": 7.216}, "sites": [["Ba", "1a", 0, 0, 0], ["Ba", "2d", "1/3", "2/3", 0.3179], ["Pu", "1b", 0, 0, 0.5], ["Ti", "2d", "1/3", "2/3", 0.8416], ["O", "3e", 0.5, 0, 0], ["O", "6i", 0.1756, 0.8244, 0.6833]], "relaxed_in": "r²SCAN+U (U = 1 eV on Pu and 1.4 eV on Ti)", "before_relaxation": {"source": "a calculated one from the Alexandria database", "space_group": "P-3m1", "cell": {"a": 5.863, "c": 7.23}, "sites": [["Ba", "1a", 0, 0, 0], ["Ba", "2d", "1/3", "2/3", 0.3211], ["Pu", "1b", 0, 0, 0.5], ["Ti", "2d", "1/3", "2/3", 0.8412], ["O", "3e", 0.5, 0, 0], ["O", "6i", 0.1747, 0.8253, 0.6799]]}}, "notes_on_the_results": {"notes": ["The lowest orders that were compared lie within 1 meV per magnetic atom of each other, so in this method the crystal would order only below about 10 K, if at all, unless other pairs of spins couple more strongly.", "Through its 12 O, Ba1 shares faces with 6 Ba, 2 Pu and 6 Ti, and corners with 12 Ba. Through its 12 O, Ba2 shares faces with 6 Ba, 3 Pu and 5 Ti, and corners with 12 Ba. Through its 6 O, Pu shares faces with 8 Ba, and corners with 6 Ti. Through its 6 O, Ti shares faces with 8 Ba, and corners with 3 Pu and 3 Ti (Ti–O–Ti 180°).", "The magnetic order is undecided, since the lowest states are too close to rank with confidence.", "The gap depends on the order: in r²SCAN+U and on the same k-points, another state, with a net moment of 4.0 μB per formula unit, has a gap that is 0.09 eV narrower.", "Occupations of the f and d shells' natural orbitals, out of 1 for each spin, with U = 1 eV on Pu and 1.4 eV on Ti: Pu, majority 0.99 × 4, 0.17 × 2, 0.12 and minority 0.12 × 2, 0.11, 0.05 × 3, 0.00; Ti, 0.29 × 2, 0.18, 0.17 × 2 in both spins. These 5f orbitals are found without spin–orbit coupling, which would mix them, so the real states are combinations of them.", "The electrons with a U may settle in several states, and this is the lowest that a search found in this cell."]}, "run_times": {"relaxation_and_ground_state": ["The learned potential PET-OMat, first guess at the structure, which DFT may not use (15 atoms): 6 s on 4 vCPUs (AMD EPYC).", "r²SCAN+U single point, 8 runs (spin-polarised): from 15 s (15 atoms, 36 k-points, light settings) to 71 s (15 atoms, 4×4×4 k-mesh) on 4 vCPUs (Intel Xeon), summing to 5.7 min.", "r²SCAN+U single point, 4 runs (spin-polarised): from 26 s (30 atoms, 24 k-points, light settings) to 1.8 min (30 atoms, 144 k-points) on 16 vCPUs (Intel Xeon), summing to 3.4 min.", "r²SCAN+U search for the lowest filling of the orbitals, 2 runs (spin-polarised, light settings): 30 s (30 atoms, 9 k-points) and 56 s (15 atoms, 18 k-points) on 4 vCPUs (Intel Xeon).", "r²SCAN+U relaxation (15 atoms, 4×4×4 k-mesh, spin-polarised, 8 steps): 26 s on 16 vCPUs (AMD EPYC).", "r²SCAN+U single point with band energies, 3 runs (30 atoms, spin-polarised): from 47 s (24 k-points, bands at 11 k-points) to 2.4 min (144 k-points, bands at 74 k-points) on 16 vCPUs (Intel Xeon), summing to 5.1 min.", "r²SCAN+U+SOC single point with band energies (30 atoms, 24 k-points, bands at 11 k-points): 7.6 min on 16 vCPUs (Intel Xeon).", "Together these used 4.9 vCPU-hours."]}}